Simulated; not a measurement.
{"formula": "KAgZrSe3", "space_group": "Cmcm", "property": "orbital make-up of the electronic states", "method": {"name": "r²SCAN+rVV10, with Löwdin's projections of the states", "program": "our DFT code", "known_error": "In our tests on 61 crystals, our DFT code and VASP agreed within 0.05 eV on a centre and 1 point on a share nine times in ten, but another choice of orbitals often changes a share by 10 to 60% of itself, and typically moves a centre by 0.1 eV, or by 0.3 for an early metal's d and 0.7 for a metal's p."}, "notes": ["Our DFT code projects the states on free atoms' orbitals, made orthogonal by Löwdin's method, and our own script averages over energy, so counts and shares are approximate.", "A shell's centre is the mean energy of the middle 80% of its filled states, over all its element's atoms, and its marks are the means around their 10% and 90% points. Its count includes its share of the bonds, so a formally empty shell has one too.", "Energies are from the valence-band top, and states are counted down to −12 eV, or −17 for K 3p, Zr 4d and Se 4p. A shell may have gaps between its marks, so its centre is a mean and needn't be a level. Weight in a distant band can pull a mark far out, and the centre too.", "The shares of the highest filled and the lowest empty state are means over any states that are degenerate with them. Those within 0.3 eV can differ, since a flatter band nearby can outweigh that state.", "The rest of the states lies in shells that aren't named, such as most elements' outer s, or in no orbital, as between the atoms. Most metals' empty p shells aren't projected on, so their neighbours' counts and shares take in part of that weight.", "These states are calculated without spin–orbit coupling, which would split Se 4p.", "The remaining notes are on the crystal's structure and ground state.", "r²SCAN+rVV10 puts Cu's and Ag's filled d levels too high, so such a compound's gap is typically 0.6 to 1.1 eV too narrow, and can close."], "caution": "The crystal's structure or ground state is in some doubt; see the notes after the results.", "structure": {"cell": {"a": 3.96, "b": 14.469, "c": 10.455}, "sites": [["K", "4c", 0, 0.2508, 0.25], ["Ag", "4c", 0, 0.5471, 0.25], ["Zr", "4a", 0, 0, 0], ["Se", "4c", 0, 0.9302, 0.25], ["Se", "8f", 0, 0.3712, 0.5341]], "relaxed_in": "r²SCAN+rVV10", "starting_structure": "a calculated one, made by putting other elements into a structure from the Materials Project or the Crystallography Open Database and relaxing it with the learned potential PET-OMat"}, "values": {"filled_shells": {"K 3p": {"electrons_per_atom": 6.0, "centre_eV": -14.17, "lower_mark_eV": -14.3, "upper_mark_eV": -13.8}, "Ag 4d": {"electrons_per_atom": 9.7, "centre_eV": -4.55, "lower_mark_eV": -5.3, "upper_mark_eV": -2.2}, "Zr 4d": {"electrons_per_atom": 2.7, "centre_eV": null, "lower_mark_eV": null, "upper_mark_eV": -1.5}, "Se 4p": {"electrons_per_atom": 4.8, "centre_eV": -2.88, "lower_mark_eV": -5.1, "upper_mark_eV": -1.1}}, "shares_within_0.3_eV_of_the_valence_band_top_percent": {"Se 4p": 79, "Ag 4d": 14, "Zr 4d": 5, "the rest": 2}, "shares_within_0.3_eV_of_the_conduction_band_bottom_percent": {"Zr 4d": 78, "Se 4p": 14, "Ag 4d": 1, "the rest": 8}, "shares_of_the_highest_filled_state_percent": {"Se 4p": 85, "Ag 4d": 14, "the rest": 1}, "shares_of_the_lowest_empty_state_percent": {"Zr 4d": 82, "Se 4p": 9, "Ag 4d": 1, "the rest": 8}}, "ground_state": {"method": "r²SCAN+rVV10", "program": "our DFT code", "energy_above_hull_meV_per_atom": 39, "magnetic_order": "none"}, "notes_on_the_results": {"notes": ["Part of Zr 4d lies far down, among the s bands, which pull its lower mark down to −8.9 eV, and can pull its centre too, which comes out at −3.37 eV, so neither is given as a value.", "The highest energy at which K 3p holds most of the states is −14.05 eV, and the next band begins 0.15 eV above that.", "The remaining notes are on the crystal's structure and ground state.", "The crystal lies 39 meV per atom above another structure of this formula, one from Alexandria in space group P2_1/m."]}, "run_times": {"this_property": ["Our DFT code, r²SCAN+rVV10 single point with density of states (12 atoms, 192 k-points, 1,350-point k-mesh for the density of states): 34 s on 16 vCPUs (AMD EPYC)."]}}